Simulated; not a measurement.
{"formula": "Ir2CrGa", "space_group": "I4/mmm", "property": "magnetocrystalline anisotropy and orbital moments", "method": {"name": "r²SCAN with spin–orbit coupling, in the projected form, by second variation, summed by tetrahedra", "program": "dft", "known_error": "On 20 ferromagnetic metals in our tests, given their measured structures and orders, it had the measured easy direction for 16 and the anisotropy constant within a factor of two for 10, but another order can reverse its sign. r²SCAN has no unique form for spins that can tilt. On 60 random magnets with small cells, in the DFT code but with smearing, older PAW data and coarser k-meshes, the spin–orbit part in its multicollinear form, which we trust less, differed from the projected form's by a median of 21%, and had the other sign for 6. In the projected form, second variation came within 10% of self-consistent runs for 56 of the 58 of those that had both."}, "notes": ["With so heavy an element, second variation can be a third off a self-consistent result.", "The anisotropy is for 0 K, and includes the dipolar energy. We haven't tested the orbital moments against measurements.", "The remaining notes are on the crystal's structure and ground state.", "r²SCAN can give a metal moments that are too large, or that the real one lacks, and can choose the wrong order."], "values": {"anisotropy_constant_MJ_per_m3": -2.32, "anisotropy_energy_meV_per_magnetic_atom": -0.79, "easy_plane_at_right_angles_to": "c", "direction_is_clear_of_the_k_point_error": true, "orbital_moments_μB": {"spins along c": {"Cr": 0.035}, "spins along a": {"Cr": 0.063}}}, "structure": {"cell": {"a": 4.017, "c": 6.809}, "sites": [["Ir", "4d", 0, 0.5, 0.25], ["Cr", "2a", 0, 0, 0], ["Ga", "2b", 0, 0, 0.5]], "relaxed_in": "r²SCAN", "starting_structure": "a calculated one from the Alexandria database"}, "ground_state": {"method": "r²SCAN", "program": "dft", "energy_above_hull_meV_per_atom": 0, "magnetic_order": "antiferromagnetic"}, "notes_on_the_results": {"notes": ["In the calculated order, spins are opposed in all of the Cr–Cr pairs at 4.02 Å and in half at 4.43 Å. The real crystal's pattern can be another.", "Spin–orbit coupling is added to the collinear state by second variation. In r²SCAN the spin moments within atomic spheres are Cr ±2.44 μB.", "The spins lie in the plane at right angles to c. Along c they cost 0.79 meV per magnetic atom more, so K = −2.32 MJ/m³, to within about 0.07 from the k-points and how they are summed.", "In meV per magnetic atom, the energy along a less that along c is made of −0.75 from spin–orbit coupling in second variation with smearing, −0.05 from removing the smearing and +0.01 from the dipolar fields between the atoms (without a sample's shape). Half the change in each element's spin–orbit energy is Ir −0.87, Cr −0.02, Ga +0.03. That splits what two elements cause together equally between them, and would add up to the first part if second order were exact.", "Orbital moments are means over a site's atoms, projected on orthogonalised (Löwdin) atomic orbitals, in second variation, and positive where parallel to the atom's spin.", "The dipolar part is summed over the spin density of the run without spin–orbit coupling. It leaves out each atom's field on itself, taking an atom to be all the points that lie nearest to it.", "In its projected form, r²SCAN sees the spin density only along the direction that is being tested, so a tilt of the spins away from that direction has no exchange field.", "The finest k-mesh has 1,944 points. The directions' energies are summed on it by tetrahedra, which have no smearing but converge more slowly with the k-mesh. The density, the spin and orbital moments and the elements' shares have a Gaussian smearing of 0.1 eV. The PAW data and the cutoff, of 627 eV, are the defaults of the DFT code."]}, "run_times": {"this_property": ["r²SCAN single point (16 atoms, 243 k-points, spin-polarised): 30 s on 8 vCPUs (Intel Xeon).", "NumPy and SciPy, dipolar sum over the spin density: 7 s on 8 vCPUs (Intel Xeon).", "r²SCAN single point with force-theorem magnetic anisotropy, continued from the converged state (16 atoms, 243 k-points, 1,944-point k-mesh for the non-self-consistent bands, spin-polarised): 5.4 min on 8 vCPUs (Intel Xeon).", "Together these used 48 vCPU-minutes."]}}